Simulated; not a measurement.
{"material": "amorphous Al₂₆Ti₈Te₆₆ oxide", "family": "optical oxide films and glasses", "design": {"base": "Te", "second": "Ti", "second_percent": 8, "third": "Al", "third_percent": 26, "fourth": null, "fourth_percent": 0}, "nominal_atomic_percent": {"Al": 9.06, "O": 65.16, "Te": 23.0, "Ti": 2.79}, "method": "One cell of this glass, which learned potentials quenched from the melt and DFT then relaxed. One cell's values scatter about the glass's. Springs kept the hot anions from pairing. So fast a quench leaves more disorder than a real glass has, and the composition may really crystallise or unmix. VASP then calculated the cells in r²SCAN+rVV10 at one k-point, without spin. A cell counts as relaxed if no force is over 0.15 eV/Å. A learned potential proposes how the ions follow a strain or a field, and directions in which it slides are pinned. That can leave one cell's modulus a fifth too high. The moduli are Voigt's averages, an upper bound. Neighbours are counted within 1.32 times the cation's usual distance to its three nearest anions, and their means are over the cations. The mean bond length averages each kind of bond's median. The formation energy is from the elements' crystals and molecules, whose runs had their own cutoff and k-meshes, with no correction. The electrons' responses are plain r²SCAN's. The spectrum is of independent electrons on a finer mesh, with the empty bands raised by HSE06's shift. Tauc's line is fitted where α is 30,000 to 200,000 per cm, and no gap is given where it ends well below the cells' lowest transitions. The index is at 633 nm, from ε∞ in a finite field, with that spectrum's dispersion.", "check_against_measurements": {"summary": "Against measurements on dense films and bulk glasses of oxides and oxynitrides, this method's mean error, and its root-mean-square error in a change, were: density 1% low and 5% (45 cases); Young's modulus 18% low and 21% (29 cases); index 1% high and 3% (34 cases); dielectric constant κ 3% low and 37% (76 cases); Tauc gap 13% low and 23% (31 cases, and 1 with no value). Over amorphous materials of all sorts, they were 1% high and 2% for 50 bond lengths, and 1% high and 13% for 53 coordination numbers. No formation energy or thermal conductivity was compared.", "properties": {"density": {"bar": "met", "least_change_taken_as_resolved": "12%"}, "Young's modulus": {"bar": "missed, with an error in a change of 21% (23% among films), against a bar of 11% and 64% for predicting no change", "least_change_taken_as_resolved": "26%"}, "refractive index": {"bar": "missed, with an error in a change of 4.1% among films, against a bar of 3.5% and 19% for predicting no change", "least_change_taken_as_resolved": "7%"}, "dielectric constant κ": {"bar": "missed, with an error in a change of 37% (45% among films), against a bar of 15% and 90% for predicting no change", "least_change_taken_as_resolved": "57%"}, "Tauc gap": {"bar": "missed, with an error in a change of 23%, against a bar of 9% and 39% for predicting no change", "least_change_taken_as_resolved": "26%"}, "mean bond length": {"bar": "missed, with an error in a change of 2.7% among films, against a bar of 2% and 22% for predicting no change", "least_change_taken_as_resolved": "4%"}, "mean coordination number": {"bar": "missed, with an error in a change of 13% (15% among films), against a bar of 10% and 69% for predicting no change", "least_change_taken_as_resolved": "17%"}}}, "atoms_in_the_cell": {"Al": 8, "O": 64, "Te": 23, "Ti": 3}, "density_g_per_cm3": 4.814, "youngs_modulus_gpa": 63.052, "mean_coordination": 4.265, "mean_bond_length_angstrom": 1.903, "formation_energy_ev_per_atom": -1.723, "static_dielectric_constant": 13.671, "refractive_index": 2.041, "tauc_gap_ev": 3.94, "bulk_modulus_gpa": 40.696, "shear_modulus_gpa": 25.388, "electronic_dielectric_constant": 3.96, "hse06_gap_between_levels_at_gamma_ev": 4.123, "failures": [], "structure_from_the_learned_potential": {"cubic_cell_side_angstrom": 11.354, "positions_angstrom": {"Al": [[4.799, 4.361, 2.28], [1.771, 9.42, 6.74], [3.886, 9.573, 4.302], [7.594, 1.587, 6.797], [5.977, 6.834, 3.805], [8.723, 6.595, 2.726], [2.581, 6.996, 8.434], [0.94, 0.997, 10.696]], "O": [[10.234, 7.427, 2.409], [5.211, 10.482, 11.093], [7.782, 3.438, 6.68], [8.336, 6.708, 7.304], [2.378, 5.907, 5.186], [8.127, 6.334, 1.087], [0.345, 1.173, 8.733], [2.092, 5.341, 8.369], [5.232, 6.0, 5.222], [2.685, 10.812, 7.451], [6.082, 0.222, 2.162], [4.58, 0.626, 9.061], [10.514, 4.915, 10.803], [8.147, 8.905, 8.443], [9.381, 5.091, 3.42], [6.303, 1.797, 5.402], [9.041, 9.145, 5.851], [1.26, 7.002, 0.301], [10.52, 10.074, 8.35], [3.421, 1.848, 5.574], [1.203, 8.67, 3.311], [3.065, 8.987, 1.016], [2.154, 2.368, 10.798], [10.028, 1.595, 2.079], [2.874, 8.847, 5.52], [3.237, 10.66, 3.11], [4.962, 10.771, 5.073], [9.44, 1.315, 7.037], [0.401, 9.242, 1.059], [9.594, 11.313, 4.391], [6.31, 8.51, 6.306], [3.351, 7.469, 9.947], [7.42, 6.691, 9.93], [5.605, 5.886, 2.35], [0.941, 3.289, 6.632], [6.915, 1.871, 8.455], [10.965, 11.051, 10.814], [6.205, 5.464, 7.781], [7.223, 4.861, 4.778], [10.878, 2.201, 10.944], [8.27, 0.323, 0.001], [0.415, 10.067, 5.834], [1.505, 8.283, 7.995], [10.17, 7.097, 9.304], [2.689, 2.365, 8.178], [9.518, 8.989, 10.998], [1.634, 0.455, 1.056], [1.555, 3.056, 2.24], [2.055, 10.867, 10.109], [6.143, 1.841, 11.107], [3.902, 7.095, 7.304], [9.006, 2.558, 4.418], [5.535, 7.763, 0.325], [8.41, 3.328, 0.403], [4.662, 8.048, 3.951], [3.766, 4.126, 0.874], [1.482, 5.869, 2.657], [7.567, 7.465, 3.673], [10.686, 4.765, 7.965], [0.42, 11.062, 3.249], [7.52, 9.356, 1.252], [7.284, 11.132, 6.805], [3.715, 4.106, 3.649], [5.963, 3.062, 2.244]], "Te": [[10.604, 1.484, 3.838], [5.639, 9.802, 1.429], [9.41, 5.352, 9.284], [9.896, 0.549, 8.705], [9.16, 10.352, 0.966], [3.191, 7.172, 0.432], [2.964, 2.373, 1.123], [6.459, 0.523, 9.691], [9.714, 8.235, 7.563], [10.285, 3.46, 0.818], [6.505, 6.125, 0.225], [7.211, 1.886, 1.409], [7.29, 9.859, 5.43], [3.559, 10.358, 9.163], [1.872, 4.497, 3.885], [10.864, 9.655, 4.247], [6.708, 7.463, 8.16], [4.843, 1.205, 4.404], [1.878, 1.501, 6.756], [1.044, 3.828, 8.538], [5.993, 4.377, 6.267], [0.05, 9.192, 10.489], [9.045, 4.334, 5.164]], "Ti": [[3.698, 7.058, 5.561], [1.829, 10.311, 2.0], [0.587, 7.442, 2.061]]}}, "structure_relaxed_by_dft": {"cubic_cell_side_angstrom": 11.42, "positions_angstrom": {"Al": [[4.82, 4.403, 2.256], [1.801, 9.47, 6.775], [3.916, 9.632, 4.327], [7.642, 1.589, 6.846], [6.0, 6.879, 3.806], [8.764, 6.61, 2.744], [2.598, 7.023, 8.475], [0.924, 0.996, 10.766]], "O": [[10.296, 7.435, 2.45], [5.21, 10.55, 11.141], [7.828, 3.448, 6.709], [8.423, 6.79, 7.369], [2.428, 5.97, 5.19], [8.165, 6.385, 1.097], [0.329, 1.167, 8.806], [2.128, 5.354, 8.413], [5.283, 6.049, 5.246], [2.688, 10.868, 7.518], [6.082, 0.222, 2.113], [4.608, 0.606, 9.086], [10.547, 4.906, 10.858], [8.225, 8.967, 8.509], [9.395, 5.089, 3.434], [6.309, 1.801, 5.48], [9.107, 9.187, 5.905], [1.26, 7.056, 0.323], [10.585, 10.147, 8.396], [3.405, 1.82, 5.606], [1.198, 8.711, 3.321], [3.047, 9.035, 0.973], [2.098, 2.401, 10.905], [10.067, 1.567, 2.104], [2.918, 8.906, 5.557], [3.253, 10.68, 3.105], [4.976, 10.847, 5.096], [9.49, 1.324, 7.115], [0.368, 9.295, 1.081], [9.71, 11.384, 4.432], [6.39, 8.573, 6.378], [3.314, 7.497, 10.016], [7.49, 6.745, 9.998], [5.622, 5.93, 2.353], [0.955, 3.299, 6.7], [6.945, 1.849, 8.501], [11.025, 11.102, 10.881], [6.302, 5.544, 7.78], [7.269, 4.853, 4.814], [10.898, 2.187, 11.008], [8.3, 0.293, 11.419], [0.444, 10.097, 5.856], [1.537, 8.321, 8.02], [10.253, 7.139, 9.362], [2.7, 2.362, 8.235], [9.574, 9.056, 11.074], [1.63, 0.434, 1.059], [1.562, 3.085, 2.28], [2.073, 10.97, 10.16], [6.184, 1.851, 11.139], [3.935, 7.127, 7.349], [9.08, 2.567, 4.453], [5.571, 7.802, 0.286], [8.447, 3.32, 0.395], [4.713, 8.113, 3.993], [3.727, 4.164, 0.889], [1.509, 5.908, 2.687], [7.606, 7.478, 3.693], [10.794, 4.836, 8.032], [0.465, 11.131, 3.283], [7.533, 9.412, 1.25], [7.372, 11.192, 6.811], [3.748, 4.154, 3.646], [5.974, 3.093, 2.158]], "Te": [[10.682, 1.495, 3.846], [5.649, 9.88, 1.403], [9.496, 5.406, 9.328], [9.957, 0.544, 8.766], [9.16, 10.398, 0.982], [3.183, 7.217, 0.424], [2.946, 2.415, 1.137], [6.469, 0.528, 9.738], [9.784, 8.319, 7.618], [10.311, 3.452, 0.797], [6.559, 6.187, 0.205], [7.218, 1.895, 1.388], [7.37, 9.894, 5.473], [3.556, 10.429, 9.22], [1.92, 4.548, 3.915], [10.972, 9.735, 4.258], [6.802, 7.527, 8.217], [4.857, 1.216, 4.479], [1.874, 1.511, 6.827], [1.057, 3.864, 8.585], [6.057, 4.428, 6.306], [0.027, 9.255, 10.593], [9.091, 4.341, 5.177]], "Ti": [[3.753, 7.116, 5.604], [1.849, 10.352, 1.988], [0.58, 7.466, 2.088]]}}, "run_times": ["melt and quench on the learned potential PET-MAD-S 1.6 (with VASP's single points, to correct its pressure), 6 runs (98 to 103 atoms): 7,157 to 8,438 s each on 4 vCPUs (AMD EPYC).", "r²SCAN+rVV10 relaxation in VASP, 6 runs (98 to 103 atoms): 414 to 3,698 s each on 16 vCPUs (AMD EPYC, Intel Xeon).", "r²SCAN response to a field in VASP, 4 runs (98 to 103 atoms): 1,820 to 2,872 s each on 16 vCPUs (AMD EPYC).", "r²SCAN+rVV10 force constants in VASP, 4 runs (98 to 103 atoms): 587 to 935 s each on 16 vCPUs (AMD EPYC, Intel Xeon).", "r²SCAN+rVV10 elastic constants in VASP, 6 runs (98 to 103 atoms): 747 to 2,038 s each on 16 vCPUs (AMD EPYC, Intel Xeon).", "HSE06 levels in VASP, 4 runs (98 to 103 atoms): 195 to 260 s each on 16 vCPUs (AMD EPYC).", "r²SCAN optical spectrum in VASP, 4 runs (98 to 103 atoms): 714 to 914 s each on 16 vCPUs (AMD EPYC, Intel Xeon)."]}